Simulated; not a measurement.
{"formula": "ZnInGaO4", "crystal": "ordered InGaZnO4", "space_group": "R3m", "property": "how much a point defect lowers the lattice thermal conductivity", "of": {"defect": "Pb on Ga's site", "site": "3a (0, 0, 0.4313)", "charge": 1, "unpaired_electrons": 0, "guest's_distance_from_that_site_in_r²SCAN_Å": 0.03, "masses_amu": {"Pb": 207.2, "Ga": 69.7}, "1e20_per_cm3_as_percent_of_the_atoms": 0.12}, "series": ["Defects on Ga's site in ordered InGaZnO4, at a charge of +1, as scatterers of heat", "Pb on Ga's site in ordered InGaZnO4, at each charge, as a scatterer of heat", "Pb on Ga's site in different crystals, at a charge of +1, as a scatterer of heat"], "method": {"programs": "VASP 6.6.1 for the forces, phono3py 4.13 for three-phonon scattering and the Boltzmann equation, FourPhonon 1.3 for four-phonon scattering, and our own scripts for the sum over the three lowest branches, isotope scattering (by Tamura's formula), relaxations, force constants and T-matrix", "steps": ["The defect's spin and starting structure were taken from a separate search of ours in VASP, among several structures.", "It was relaxed in r²SCAN in supercells of 63 and 175 sites, and from r²SCAN's structure in HSE06 and in PBEsol in 63, each at that method's own lattice constants, in a uniform background charge. Its distances and stretching constants are given for the large supercell in r²SCAN, and for the small one in the other two.", "In each of those, force constants were calculated for the guest and its first neighbours, and for any far-moved or spin-bearing atoms and their neighbours, by moves of ±0.02 Å, with symmetry used for equivalent atoms. In r²SCAN's small supercell that was done for the nearest 15 atoms, out to about the second neighbours, and every method takes the outer ones' part from there. HSE06 and PBEsol take the change from the small supercell to the large one from r²SCAN. Further out, to about 9 Å, the change in the force constants comes from the defect's strain and the pure crystal's third-order constants.", "Each phonon's rate of scattering is the T-matrix's, which holds to all orders for one defect in an endless crystal (after Mingo and others, 2010). It's averaged over the defect's orientations, multiplied by the concentration, and added to the phonon's other rates. A rate that is given for a frequency is a weighted mean over the phonons within about 12% of it, each scaled to it as the fourth power (or within about 20% and as the square, for the pure crystal's). So near a sharp resonance it can be far from the rate at that very frequency. Mass and bonds interfere, so their separate parts don't add up to the whole. A resonance here is a frequency at which one scattering channel's phase shift rises through an odd multiple of π/2, where that channel scatters as strongly as it can. It may be sharp or very broad, and is counted only if the shift goes on by at least 0.1π before it falls back. The shifts are found with the crystal's spectrum smoothed over about 0.2% of its highest frequency, so a resonance that needs a sharper feature of that spectrum, such as a flat band's edge, isn't counted. In 200 tests on coarser grids of frequencies and wavevectors, 96% gave the same result within 3%. In the others the lowest resonance moved by up to 60%, or was found on only one grid.", "The pure crystal was relaxed in each method, at 0 K and with no thermal expansion. HSE06's was relaxed in r²SCAN with the hybrid's change in the forces and stress added, as found in a supercell of 63 atoms.", "Its harmonic force constants come from moving each atom by ±0.02 Å, in r²SCAN in a supercell of 224 atoms. HSE06's and PBEsol's are those, plus the method's own difference from r²SCAN in 63 atoms. Each supercell has one k-point, away from Γ, and a cutoff of 420 eV. The dipoles' long-range part has VASP's Born charges in PBEsol, and the electronic permittivity in r²SCAN from our DFT code. It's multiplied by 1.07 in HSE06 and 0.89 in PBEsol, as fitted to their distant force constants.", "Its third- and fourth-order constants were fitted to the forces in small, randomly shaken supercells, in r²SCAN and in PBEsol. HSE06 has no fit of its own. It takes r²SCAN's, with the third order multiplied by 0.97, the ratio of the two methods' cubic forces in one shaken supercell.", "The conductivity is the lattice's alone, with three-phonon, four-phonon and natural isotope scattering, and is a mean over directions unless one is named. Relaxation times were summed over a mesh of 4,761 wavevectors, except in the three lowest branches, which our own script summed over 6,000 distinct ones that crowd towards Γ. There the three- and four-phonon rates are interpolated, with the three-phonon ones near Γ calculated on meshes two and four times as fine. For longer waves than were calculated, both are taken to fall as the square of the frequency. What the full solution of the Boltzmann equation adds to the relaxation times' result was taken from a mesh of 729 wavevectors, and the tunnelling between branches was added."], "known_error": "This method missed our pass mark against measurements at 300 K. For 11 impurities that give few free carriers, r²SCAN's added thermal resistivity is typically off by a factor of 1.6, either way, where the mark was 1.5. The worst three are off by 2.5 to 3, and the conductivity itself typically by 22%. Of 21 pairs of their samples that differ clearly, 15 are in the right order. A twelfth impurity gave no result. No oxide is in that check. It's much worse for dopants that give free carriers. For five in Si, 3C-SiC and GaN, the measured added resistivity is typically four times r²SCAN's, and can be far more, probably because the carriers' own scattering is left out. So these values aren't those of a crystal with that many free carriers. The change in the force constants is cut off beyond the nearest atoms, in every method alike. Against r²SCAN's own forces for a frozen sound wave, on ten dopants, that put the bonds' part of the scattering off by about 10% in the middle of the acoustic band, and by a typical factor of 1.5 (2.7 at worst) at the lowest frequencies tested, either way. Against published calculations of 12 defects, r²SCAN's added resistivity is within 40% for nine. For three shallow dopants it's about two to four times smaller than theirs, which we haven't explained."}, "results": {"r²SCAN": {"mean_conductivity_at_300_K_without_free_carriers_W_per_m_K": {"pure": 24.6, "1e17 per cm³": 24.6, "1e18 per cm³": 24.5, "1e19 per cm³": 23.5, "1e20 per cm³": 18.9, "1e21 per cm³": 10.6}, "defects_per_cm3_that_lower_it_by": {"a tenth": 2.7e+19, "half": 6.2e+20}, "with_1e20_defects_per_cm3": {"fall_at_300_K_percent": 23, "added_thermal_resistivity_at_300_K_m_K_per_kW": 12, "conductivity_at_300_K_with_part_of_the_scattering_W_per_m_K": {"the change of mass alone": 20.6, "the change of the bonds alone": 22.6}, "other_conductivities_W_per_m_K": {"across c, at 300 K": {"pure": 27.8, "with_defects": 20.7}, "along c, at 300 K": {"pure": 18.2, "with_defects": 15.3}, "at 200 K": {"pure": 43.5, "with_defects": 29.7}, "at 400 K": {"pure": 17.2, "with_defects": 14.0}, "at 600 K": {"pure": 10.6, "with_defects": 9.22}, "with boundaries that limit free paths to 20 nm, at 300 K": {"pure": 5.76, "with_defects": 4.81}, "with boundaries that limit free paths to 100 nm, at 300 K": {"pure": 10.4, "with_defects": 7.78}, "with boundaries that limit free paths to 1000 nm, at 300 K": {"pure": 17.0, "with_defects": 12.1}}, "below_which_half_of_the_heat_is_carried_by_relaxation_times_at_300_K": {"frequency_THz": {"pure": 1.7}, "free_path_nm": {"pure": 180}}, "mean_scattering_rates_of_phonons_at_300_K_per_ns": {"0.5 THz": {"by_the_defects": 0.033, "by_their_mass_alone": 0.024, "by_their_bonds_alone": 0.0066, "in_the_pure_crystal": 1.8}, "1 THz": {"by_the_defects": 0.71, "by_their_mass_alone": 0.44, "by_their_bonds_alone": 0.1, "in_the_pure_crystal": 8.0}, "1.5 THz": {"by_the_defects": 6.9, "by_their_mass_alone": 3.2, "by_their_bonds_alone": 0.62, "in_the_pure_crystal": 21}, "2 THz": {"by_the_defects": 47, "by_their_mass_alone": 12, "by_their_bonds_alone": 3.8, "in_the_pure_crystal": 37}, "3 THz": {"by_the_defects": 59, "by_their_mass_alone": 24, "by_their_bonds_alone": 32, "in_the_pure_crystal": 130}, "4 THz": {"by_the_defects": 37, "by_their_mass_alone": 42, "by_their_bonds_alone": 36, "in_the_pure_crystal": 170}}}, "lowest_resonance": {"frequency_THz": 2.3}, "the_guest's_neighbours": [{"to": "4 O", "distance_Å": 2.09, "stretching_constant_eV_per_Å2": 11.5}, {"to": "1 O", "distance_Å": 2.1, "stretching_constant_eV_per_Å2": 11.3}], "Ga's_neighbours_in_the_pure_crystal": [{"to": "3 O", "distance_Å": 1.92, "stretching_constant_eV_per_Å2": 7.7}, {"to": "1 O", "distance_Å": 1.95, "stretching_constant_eV_per_Å2": 5.6}, {"to": "1 O", "distance_Å": 1.97, "stretching_constant_eV_per_Å2": 5.3}], "principal_stiffnesses_against_moving_that_atom_alone_eV_per_Å2": {"Pb": [24.8, 24.8, 29.4], "Ga in the pure crystal": [17.6, 20.7, 20.7]}}, "HSE06": {"mean_conductivity_at_300_K_without_free_carriers_W_per_m_K": {"pure": 25.5, "1e17 per cm³": 25.5, "1e18 per cm³": 25.4, "1e19 per cm³": 24.4, "1e20 per cm³": 19.8, "1e21 per cm³": 11.4}, "defects_per_cm3_that_lower_it_by": {"a tenth": 2.9e+19, "half": 6.8e+20}, "with_1e20_defects_per_cm3": {"fall_at_300_K_percent": 22, "added_thermal_resistivity_at_300_K_m_K_per_kW": 11, "conductivity_at_300_K_with_part_of_the_scattering_W_per_m_K": {"the change of mass alone": 21.2, "the change of the bonds alone": 23.8}, "other_conductivities_W_per_m_K": {"across c, at 300 K": {"pure": 28.7, "with_defects": 21.6}, "along c, at 300 K": {"pure": 19.1, "with_defects": 16.2}, "at 200 K": {"pure": 44.8, "with_defects": 31.0}, "at 400 K": {"pure": 17.8, "with_defects": 14.6}, "at 600 K": {"pure": 11.0, "with_defects": 9.63}, "with boundaries that limit free paths to 20 nm, at 300 K": {"pure": 5.88, "with_defects": 4.95}, "with boundaries that limit free paths to 100 nm, at 300 K": {"pure": 10.7, "with_defects": 8.07}, "with boundaries that limit free paths to 1000 nm, at 300 K": {"pure": 17.4, "with_defects": 12.6}}, "below_which_half_of_the_heat_is_carried_by_relaxation_times_at_300_K": {"frequency_THz": {"pure": 1.7}, "free_path_nm": {"pure": 180}}, "mean_scattering_rates_of_phonons_at_300_K_per_ns": {"0.5 THz": {"by_the_defects": 0.029, "by_their_mass_alone": 0.022, "by_their_bonds_alone": 0.0053, "in_the_pure_crystal": 1.7}, "1 THz": {"by_the_defects": 0.6, "by_their_mass_alone": 0.41, "by_their_bonds_alone": 0.082, "in_the_pure_crystal": 8.2}, "1.5 THz": {"by_the_defects": 5.3, "by_their_mass_alone": 3.0, "by_their_bonds_alone": 0.46, "in_the_pure_crystal": 20}, "2 THz": {"by_the_defects": 29, "by_their_mass_alone": 11, "by_their_bonds_alone": 2.2, "in_the_pure_crystal": 35}, "3 THz": {"by_the_defects": 55, "by_their_mass_alone": 21, "by_their_bonds_alone": 27, "in_the_pure_crystal": 120}, "4 THz": {"by_the_defects": 41, "by_their_mass_alone": 44, "by_their_bonds_alone": 28, "in_the_pure_crystal": 170}}}, "lowest_resonance": {"frequency_THz": 2.5}, "the_guest's_neighbours": [{"to": "4 O", "distance_Å": 2.07, "stretching_constant_eV_per_Å2": 12.5}, {"to": "1 O", "distance_Å": 2.08, "stretching_constant_eV_per_Å2": 12.0}], "Ga's_neighbours_in_the_pure_crystal": [{"to": "3 O", "distance_Å": 1.91, "stretching_constant_eV_per_Å2": 7.0}, {"to": "2 O", "distance_Å": 1.96, "stretching_constant_eV_per_Å2": 4.8}], "principal_stiffnesses_against_moving_that_atom_alone_eV_per_Å2": {"Pb": [26.1, 26.1, 31.0], "Ga in the pure crystal": [17.0, 20.2, 20.2]}}, "PBEsol": {"mean_conductivity_at_300_K_without_free_carriers_W_per_m_K": {"pure": 23.3, "1e17 per cm³": 23.3, "1e18 per cm³": 23.2, "1e19 per cm³": 22.3, "1e20 per cm³": 18.0, "1e21 per cm³": 10.2}, "defects_per_cm3_that_lower_it_by": {"a tenth": 2.8e+19, "half": 6.4e+20}, "with_1e20_defects_per_cm3": {"fall_at_300_K_percent": 23, "added_thermal_resistivity_at_300_K_m_K_per_kW": 13, "conductivity_at_300_K_with_part_of_the_scattering_W_per_m_K": {"the change of mass alone": 19.6, "the change of the bonds alone": 21.4}, "other_conductivities_W_per_m_K": {"across c, at 300 K": {"pure": 26.2, "with_defects": 19.6}, "along c, at 300 K": {"pure": 17.5, "with_defects": 14.7}, "at 200 K": {"pure": 41.0, "with_defects": 28.2}, "at 400 K": {"pure": 16.3, "with_defects": 13.3}, "at 600 K": {"pure": 10.2, "with_defects": 8.87}, "with boundaries that limit free paths to 20 nm, at 300 K": {"pure": 5.48, "with_defects": 4.58}, "with boundaries that limit free paths to 100 nm, at 300 K": {"pure": 9.81, "with_defects": 7.39}, "with boundaries that limit free paths to 1000 nm, at 300 K": {"pure": 16.0, "with_defects": 11.6}}, "below_which_half_of_the_heat_is_carried_by_relaxation_times_at_300_K": {"frequency_THz": {"pure": 1.6}, "free_path_nm": {"pure": 190}}, "mean_scattering_rates_of_phonons_at_300_K_per_ns": {"0.5 THz": {"by_the_defects": 0.037, "by_their_mass_alone": 0.026, "by_their_bonds_alone": 0.008, "in_the_pure_crystal": 1.9}, "1 THz": {"by_the_defects": 0.79, "by_their_mass_alone": 0.49, "by_their_bonds_alone": 0.12, "in_the_pure_crystal": 8.4}, "1.5 THz": {"by_the_defects": 7.6, "by_their_mass_alone": 3.6, "by_their_bonds_alone": 0.7, "in_the_pure_crystal": 22}, "2 THz": {"by_the_defects": 59, "by_their_mass_alone": 14, "by_their_bonds_alone": 5.6, "in_the_pure_crystal": 40}, "3 THz": {"by_the_defects": 63, "by_their_mass_alone": 35, "by_their_bonds_alone": 27, "in_the_pure_crystal": 120}, "4 THz": {"by_the_defects": 37, "by_their_mass_alone": 35, "by_their_bonds_alone": 43, "in_the_pure_crystal": 190}}}, "lowest_resonance": {"frequency_THz": 2.3}, "the_guest's_neighbours": [{"to": "4 O", "distance_Å": 2.09, "stretching_constant_eV_per_Å2": 11.5}, {"to": "1 O", "distance_Å": 2.1, "stretching_constant_eV_per_Å2": 10.8}], "Ga's_neighbours_in_the_pure_crystal": [{"to": "3 O", "distance_Å": 1.91, "stretching_constant_eV_per_Å2": 6.9}, {"to": "1 O", "distance_Å": 1.96, "stretching_constant_eV_per_Å2": 5.1}, {"to": "1 O", "distance_Å": 1.97, "stretching_constant_eV_per_Å2": 4.8}], "principal_stiffnesses_against_moving_that_atom_alone_eV_per_Å2": {"Pb": [23.6, 23.7, 27.7], "Ga in the pure crystal": [16.3, 19.0, 19.0]}}}, "agreement": "At 300 K, 1e20 of these defects per cm³ lower the mean conductivity by 23% in r²SCAN, 22% in HSE06 and 23% in PBEsol. So the methods agree closely on the added resistivity, whose largest value is 1.13 times the smallest. Beside that of the Ga that it replaces, the guest's mean stiffness is 34% higher in r²SCAN, 45% higher in HSE06 and 38% higher in PBEsol. In every method the change of mass alone scatters more than that of the bonds. The lowest resonance is at 2.3 THz in r²SCAN, 2.5 THz in HSE06 and 2.3 THz in PBEsol.", "structure": {"host": {"cell_in_Å": {"r²SCAN": {"a": 3.317, "c": 25.809}, "HSE06": {"a": 3.313, "c": 25.837}, "PBEsol": {"a": 3.317, "c": 25.791}}, "sites_in_r²SCAN": [["Zn", "3a", 0.0, 0.0, -0.0004], ["In", "3a", 0.0, 0.0, 0.2153], ["Ga", "3a", 0.0, 0.0, 0.4313], ["O", "3a", 0.0, 0.0, 0.0973], ["O", "3a", 0.0, 0.0, 0.3548], ["O", "3a", 0.0, 0.0, 0.507], ["O", "3a", 0.0, 0.0, 0.9232]], "starting_structure": "a calculated one from the Materials Project"}, "the_guest's_place_in_r²SCAN_as_fractions_of_the_cell": [0.0, 0.0, 0.43], "nearby_atoms_in_r²SCAN_in_Å_from_the_guest_with_x_along_a_and_y_in_the_plane_of_a_and_b": [["Pb", 0.0, 0.0, 0.0], ["O", 0.0, 0.0, 2.09], ["O", 0.0, 0.0, -2.1], ["O", -1.82, 1.05, -0.01], ["O", 0.0, -2.1, -0.01], ["O", 1.82, 1.05, -0.01], ["Zn", -1.76, 1.01, -2.56], ["Zn", 0.0, -2.03, -2.56], ["Zn", 1.76, 1.01, -2.56], ["Ga", 1.71, -2.94, 0.04], ["Ga", 1.69, 2.95, 0.04], ["Ga", -1.69, 2.95, 0.04], ["Ga", 3.4, -0.01, 0.04], ["Ga", -3.4, -0.01, 0.04], ["Ga", -1.71, -2.94, 0.04]]}, "notes": {"on all the methods": ["These values are for this defect alone, spread at random, with no clusters or precipitates. The higher concentrations may be far more than the crystal can dissolve.", "A charged defect comes with free carriers or with other defects that balance its charge, and their own scattering is left out, as is any heat that carriers conduct. For a shallow dopant, the free carriers can scatter more than the dopant does.", "The charge's pull on the ions is included only within the supercell. In 16 tests in r²SCAN, carrying it on to 11 Å by Coulomb's law typically raised the added resistivity by about 10% (from −4 to +21%), so it's probably a little low here, unless other charges screen that pull. The rates at the lowest frequencies typically rose by half, and at most nearly threefold, while some others fell. In 56 more tests it moved the lowest resonance by over 10% in about a tenth, and at most by a factor of two.", "In r²SCAN the defect has less symmetry in the small supercell than in the large one. So where HSE06 and PBEsol split neighbours or stiffnesses that are alike in r²SCAN, that's probably their small supercell's doing.", "Spin–orbit coupling is left out.", "In r²SCAN, the added resistivity at 1e20 per cm³ changes by 0.12% without the finest mesh of wavevectors, by relaxation times, and by 1.2% if the second neighbours' own force constants come from the strain alone.", "The real material's atoms are disordered, which scatters phonons strongly. This ordered model conducts much better, so a defect lowers its conductivity by a larger share.", "The pure crystal's own force constants and scattering rates were calculated once beforehand, in 1,491 core-hours, which the runs below leave out.", "VASP prints its BRMIX warning once in a charged cell's first, rough run, since that starts from neutral atoms' density. That one is harmless."]}, "run_times": ["r²SCAN relaxation in VASP (63 atoms): 1,116 s on 16 vCPUs (Intel Xeon).", "r²SCAN force constants in VASP, 2 runs (63 atoms): 2,267 to 3,105 s each on 16 vCPUs (AMD EPYC).", "the change in the force constants, and the supercell's stability, 4 runs: 1 to 2 s each on 4 vCPUs (AMD EPYC, Intel Xeon).", "r²SCAN relaxation in VASP (175 atoms): 1,830 s on 32 vCPUs (Intel Xeon).", "r²SCAN force constants in VASP, 4 runs (175 atoms): 2,202 to 3,887 s each on 32 vCPUs (AMD EPYC, Intel Xeon).", "the T-matrix, and the Boltzmann equation in phono3py, 3 runs: 196 to 365 s each on 16 vCPUs (AMD EPYC, Intel Xeon).", "the scattering's phase shifts, for any resonances, 3 runs: 59 to 73 s each on 16 vCPUs (AMD EPYC, Intel Xeon).", "HSE06 relaxation in VASP (63 atoms): 1,376 s on 16 vCPUs (AMD EPYC).", "HSE06 force constants in VASP, 5 runs (63 atoms): 1,878 to 2,592 s each on 16 vCPUs (AMD EPYC, Intel Xeon).", "PBEsol relaxation in VASP (63 atoms): 135 s on 16 vCPUs (AMD EPYC).", "PBEsol force constants in VASP (63 atoms): 1,501 s on 16 vCPUs (AMD EPYC)."]}